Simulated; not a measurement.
{"formula": "ScZrPt4Si2", "space_group": "Amm2", "property": "Bader charges", "method": {"name": "r²SCAN, with Bader's analysis of the density", "program": "our DFT code", "known_error": "In our tests on over 100 crystals, our DFT code's and VASP's mean charges of an element differed by 0.01 e in the median, and by about 0.3 e at most, in perchlorates, where our DFT code's match a calculation with all the electrons."}, "notes": ["A Bader charge is not an oxidation state: in a salt it's usually smaller, and in an alloy it also counts how the atoms share the space.", "Our own script averages the atoms' charges, and gives any maximum of the density on a bond between two like atoms of a non-metal or metalloid to those atoms.", "Electrons between the atoms, as in an electride, count as an atom's unless the density has a maximum there.", "The values leave out spin–orbit coupling."], "structure": {"cell": {"a": 6.913, "b": 3.818, "c": 9.692}, "sites": [["Sc", "2a", 0, 0, 0], ["Zr", "2b", 0.5, 0, 0.1098], ["Pt", "4c", 0.2021, 0, 0.6941], ["Pt", "4c", 0.2979, 0, 0.4145], ["Si", "2a", 0, 0, 0.2835], ["Si", "2b", 0.5, 0, 0.8261]], "relaxed_in": "r²SCAN", "starting_structure": "a calculated one from the Open Quantum Materials Database"}, "values": {"mean_charges_e": {"Sc": 1.7, "Zr": 1.84, "Pt": -1.28, "Si": 0.79}, "mean_basin_volumes_Å3": {"Sc": 10.2, "Zr": 12.9, "Pt": 20.9, "Si": 10.5}}, "ground_state": {"method": "r²SCAN", "program": "our DFT code", "energy_above_hull_meV_per_atom": 0, "magnetic_order": "none"}, "run_times": {"this_property": ["Our DFT code, r²SCAN single point with Bader charges (8 atoms, 750 k-points): 56 s on 4 vCPUs (AMD EPYC)."]}}